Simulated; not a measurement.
{"formula": "LaAl2", "space_group": "Fd-3m", "property": "relaxed structure and ground state", "method": {"name": "MS2", "program": "VASP 6.6.1", "in_general": "The crystal is relaxed with density functional theory in VASP, a plane-wave PAW code, using MS2, a meta-GGA functional, with spin. DFT starts from a learned potential's guess (PET-MAD or PET-OMat) where that lies near the starting structure, and from the starting structure too where the guess goes far. A few collinear magnetic orders are tried wherever a moment survives, and the relaxation keeps the starting symmetry unless such an order lowers it. All this is at 0 K, for perfectly ordered crystals, without zero-point energy, spin–orbit coupling, a Hubbard U or long-range dispersion forces. VASP gives the energies, forces and stresses, and our own optimiser moves the atoms and the cell, with the stress corrected for the finite cutoff. In our tests, runs on one structure settled in states up to 0.17 eV per atom apart, and volumes were up to 8% too small."}, "values": {"volume_Å3_per_atom": 21.96, "density_g_per_cm3": 4.86, "formation_energy_eV_per_atom": -0.531, "band_gap_eV": 0.0, "magnetic_order": "none"}, "structure": {"origin_choice": 2, "cell": {"a": 8.078}, "sites": [["La", "8a", 0.125, 0.125, 0.125], ["Al", "16d", 0.5, 0.5, 0.5]], "relaxed_in": "MS2", "starting_structure": "a calculated one from the Materials Project", "before_relaxation": {"space_group": "Fd-3m", "origin_choice": 2, "cell": {"a": 8.129}, "sites": [["La", "8a", 0.125, 0.125, 0.125], ["Al", "16d", 0.5, 0.5, 0.5]]}}, "notes_on_the_results": {"notes": ["Relaxed LaAl₂: space group Fd-3m, 6 atoms in the primitive cell, 21.96 Å³ per atom, 4.86 g/cm³", "Neighbours: La has 12 Al at 3.35 Å and 4 La at 3.50 Å. Al has 6 Al at 2.86 Å and 6 La at 3.35 Å [icosahedron].", "Formation energy: −0.531 eV per atom, from double hcp La (space group P6_3/mmc) and fcc Al (space group Fm-3m).", "Magnetism: no moments. No lower state came from starting with parallel spins.", "Band gap (MS2): none, so it is a metal. The density of states at the Fermi level, averaged over about 0.1 eV, is 0.67 per eV per atom."]}, "run_times": {"this_calculation": ["VASP, MS2 single point, 4 runs (6 atoms): from 40 s (6×6×6 k-mesh, light settings) to 88 s (6×6×6 k-mesh, spin-polarised, light settings) on 4 vCPUs (AMD EPYC), summing to 4.3 min.", "The learned potential PET-OMat, finite-difference Hessian to precondition DFT's relaxation (6 atoms): 8 s on 4 vCPUs (Intel Xeon).", "VASP, MS2 relaxation (6 atoms, 5×5×5 k-mesh, 3 steps): 2.0 min on 4 vCPUs (AMD EPYC).", "VASP, MS2 single point with band energies (6 atoms, 7×7×7 k-mesh, bands at 47 k-points): 3.0 min on 4 vCPUs (AMD EPYC).", "Together these used 38 vCPU-minutes."]}}